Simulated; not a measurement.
{"material": "amorphous SiO₂/largely crystalline HfO₂ with an oxide layer of 75% Rb and 25% Ga", "family": "dipole layers between amorphous silica and largely crystalline hafnia", "design": {"dopant": "Ga", "codopant": "Rb", "share": 75}, "added_cations_1e14_per_cm2": {"Ga": 1.81, "Rb": 5.44}, "method": "Learned potentials made this structure. NEP89 quenched the two films, and PET-MAD relaxed them, and then, with every mass set to 25 u, melted the middle of the stack at 5000 K, held it at 3200 K for 4.5 ps, cooled it to 1400 K in 9 ps and then to 100 K, and relaxed it. r²SCAN at 500 eV (PAW, Γ point, dipole correction) then relaxed it for up to 12 steps, towards 0.12 eV/Å. Atoms tagged 0 stayed where the potentials put them, and those tagged 2 moved as one body. The undoped stacks' and crystalline oxides' values were calculated beforehand in the DFT code, with the same PAW files. A threshold shift is the vacuum step of a blank, which is the same stack with a layer of HfO₂, less this stack's.", "check_against_measurements": "This method missed its check: for six elements, differences between mean shifts were 0.32 V off, where 0.25 was allowed and predicting no change gives 0.44. That supports a large change's direction, and not its size. The other quantities are unchecked. No measured shift was compared for Ga. No measured shift was compared for Rb.", "limits": "There is no silicon channel, gate metal or fixed charge, and the layer was put at the interface by hand. The potentials have no explicit long-range electrostatics. PET-MAD's energies favour large dipoles more than r²SCAN's do, so it probably exaggerates differences between layers. The slab's free faces can set its gap. The melt's height is fixed by an assumed volume for each oxide, which the added thickness mostly repeats.", "note": "This is one small glass. Its step scatters from glass to glass by 0.6 to 1.2 V, depending on the layer, so only the mean of many is a prediction. A state's shares are as the DFT code divides it among the atoms, and another division would give other shares.", "zero_of_the_shifts": "The blank only adds HfO₂ to HfO₂, which should shift nothing, yet its vacuum step lies 0.26 ± 0.05 V from that of the stack with no layer, for an unknown cause. So the zero of these shifts is unsure by about that much, and those from the blank were mostly more negative than the measured ones.", "threshold_shift_of_all_cells_V": {"mean": -1.394, "standard_error": 0.114, "cells": 125, "mean_from_the_stack_with_no_layer": -1.127}, "r2SCAN": {"vacuum_step_hafnia_less_silica_eV": 0.024, "slab_gap_eV": 3.466, "highest_filled_state_shares": {"O": 0.95, "Si": 0.04, "Hf": 0.0, "Ga": 0.0, "Rb": 0.01}, "lowest_empty_state_shares": {"O": 0.65, "Si": 0.17, "Hf": 0.02, "Ga": 0.01, "Rb": 0.15}, "threshold_shift_V": -1.886, "largest_force_left_eV_per_angstrom": 0.1, "dopants": {"Ga": {"effective_coordination_number": 3.97, "oxygen_bond_angstrom": 1.836, "share_of_its_oxygens_on_Si": 0.5, "share_of_its_oxygens_on_Hf": 0.5}, "Rb": {"effective_coordination_number": 5.29, "oxygen_bond_angstrom": 2.885, "share_of_its_oxygens_on_Si": 0.52, "share_of_its_oxygens_on_Hf": 0.52}}, "Si_O_Si_bridges": 45, "oxygens_on_one_Si": 6, "O_O_bonds": 0}, "structure_from_the_learned_potentials": {"cell_angstrom": [10.5, 10.5, 29.0], "elements": "O O O O Si O Si O O O O O Si O O Si Si Si O Si Si O O O Si O Si O O Si O O O Si O O O O O Si Si O O Si O O O O O Si Si O O O O O O Si Si O Si O O O Si Si O O Si O O Si O Hf Hf O O O O O O O O O O O O Hf O O Hf Hf O O O Hf Hf O O Hf O Hf Hf O Hf Hf Hf Hf O O Hf O Hf O O O O O O O O O O Hf O O O O Hf Hf Hf Hf O O O O Hf O Hf O O Hf O O Ga Rb O O Rb O Rb O O O Rb Ga Rb Rb", "tags": "01001111001000010100011011110001001000001110110010001011111100011010110121211222221112211222122211121112112111222212111121112122211212222221211111111111111111", "positions_angstrom": [[7.958, 3.794, 7.513], [5.89, 8.191, 9.891], [5.118, 6.359, 5.213], [9.864, 5.05, 5.962], [1.929, 8.878, 9.845], [0.644, 3.306, 9.582], [3.617, 4.606, 10.62], [4.448, 9.585, 14.075], [9.252, 0.925, 7.664], [0.346, 1.408, 5.531], [4.766, 3.87, 11.548], [6.62, 9.999, 7.527], [1.799, 3.466, 8.475], [5.679, 4.941, 7.301], [5.818, 0.955, 5.354], [0.792, 3.705, 11.125], [1.825, 1.175, 6.209], [5.558, 9.049, 13.057], [1.164, 7.209, 6.42], [4.845, 2.131, 5.904], [5.746, 4.946, 5.669], [6.372, 3.609, 9.573], [6.771, 2.207, 11.734], [1.703, 10.051, 6.214], [0.579, 0.666, 11.272], [3.098, 8.153, 10.67], [8.784, 5.655, 11.662], [7.374, 4.81, 11.689], [5.318, 7.782, 7.542], [0.31, 5.913, 6.994], [3.46, 8.271, 5.868], [0.989, 2.204, 11.736], [8.858, 8.914, 8.693], [5.643, 9.071, 8.476], [9.632, 8.999, 14.229], [2.117, 8.838, 8.293], [7.311, 4.863, 5.204], [4.976, 3.59, 5.152], [1.847, 2.175, 7.497], [2.095, 8.552, 6.694], [9.618, 7.572, 9.287], [9.288, 1.105, 14.88], [7.519, 0.409, 9.933], [9.296, 1.217, 6.034], [10.015, 4.535, 11.626], [3.222, 3.776, 9.25], [4.357, 10.012, 8.794], [9.771, 6.56, 8.019], [8.818, 6.668, 10.388], [6.4, 3.652, 7.985], [5.002, 7.804, 5.942], [8.697, 2.614, 5.458], [0.497, 8.052, 10.085], [8.28, 0.032, 5.485], [9.973, 0.519, 10.123], [8.378, 0.31, 12.526], [4.293, 6.015, 10.295], [8.85, 0.058, 9.006], [7.176, 0.631, 11.527], [2.174, 4.573, 11.442], [6.719, 10.214, 5.889], [3.318, 1.574, 5.631], [5.481, 2.404, 7.414], [0.35, 0.072, 12.756], [9.472, 0.007, 13.711], [8.514, 4.124, 6.016], [1.819, 10.33, 10.617], [6.064, 8.851, 5.265], [6.368, 3.66, 11.17], [6.9, 8.7, 13.815], [1.253, 4.799, 7.726], [4.632, 7.566, 10.698], [6.305, 2.399, 22.024], [6.298, 0.736, 18.659], [7.77, 2.396, 23.417], [5.056, 4.118, 20.239], [2.154, 1.934, 18.676], [1.052, 5.899, 22.027], [1.052, 9.404, 22.024], [1.055, 2.402, 22.034], [9.028, 9.412, 21.826], [3.816, 7.653, 23.783], [5.241, 7.539, 16.097], [6.391, 10.081, 17.089], [1.378, 9.667, 19.052], [6.622, 4.145, 23.846], [3.779, 9.413, 21.827], [4.82, 9.485, 16.129], [10.042, 2.278, 17.817], [3.814, 4.151, 23.793], [5.192, 7.647, 22.317], [7.774, 5.896, 23.415], [6.894, 4.713, 16.667], [1.377, 7.652, 23.836], [9.03, 2.4, 21.834], [5.186, 0.649, 22.316], [1.01, 3.786, 18.087], [4.766, 0.689, 20.091], [8.336, 6.917, 15.775], [10.436, 0.652, 22.319], [10.337, 3.946, 20.167], [2.285, 0.326, 17.546], [3.127, 8.862, 19.792], [6.627, 7.647, 23.842], [3.923, 5.913, 19.705], [8.971, 2.36, 19.66], [7.774, 9.401, 23.413], [6.358, 4.005, 18.452], [5.004, 2.468, 18.209], [10.081, 7.678, 20.163], [2.524, 5.899, 23.413], [6.302, 9.398, 22.027], [2.523, 2.4, 23.421], [9.062, 4.151, 23.79], [9.288, 9.879, 17.709], [1.37, 0.649, 23.845], [3.708, 9.297, 17.918], [2.671, 4.329, 19.231], [10.294, 5.396, 18.009], [2.394, 7.13, 19.399], [9.061, 0.649, 23.791], [7.863, 0.404, 19.829], [5.159, 5.714, 18.178], [9.23, 5.839, 19.618], [6.619, 0.649, 23.842], [4.821, 7.703, 20.229], [3.812, 0.652, 23.79], [1.374, 4.153, 23.848], [10.439, 7.652, 22.314], [3.71, 2.57, 19.734], [9.644, 9.623, 19.608], [10.438, 4.149, 22.322], [7.779, 6.834, 18.709], [9.029, 5.902, 21.83], [9.066, 7.653, 23.783], [3.782, 5.897, 21.83], [2.523, 9.404, 23.411], [3.779, 2.404, 21.835], [5.186, 4.146, 22.321], [10.335, 0.86, 20.264], [6.303, 5.895, 22.031], [6.8, 6.679, 16.999], [1.596, 3.846, 16.291], [3.718, 0.679, 16.219], [8.337, 7.712, 14.198], [2.287, 1.842, 14.322], [5.882, 10.248, 11.94], [9.014, 6.454, 13.012], [4.03, 4.812, 15.782], [5.011, 7.71, 12.264], [0.416, 7.728, 16.838], [7.868, 4.209, 19.738], [0.977, 0.163, 16.154], [7.482, 2.269, 18.174], [9.227, 4.173, 15.357], [9.812, 0.773, 16.66], [4.114, 1.311, 10.371], [1.365, 7.756, 12.999]]}, "structure_after_r2SCAN": {"cell_angstrom": [10.5, 10.5, 29.0], "elements": "O O O O Si O Si O O O O O Si O O Si Si Si O Si Si O O O Si O Si O O Si O O O Si O O O O O Si Si O O Si O O O O O Si Si O O O O O O Si Si O Si O O O Si Si O O Si O O Si O Hf Hf O O O O O O O O O O O O Hf O O Hf Hf O O O Hf Hf O O Hf O Hf Hf O Hf Hf Hf Hf O O Hf O Hf O O O O O O O O O O Hf O O O O Hf Hf Hf Hf O O O O Hf O Hf O O Hf O O Ga Rb O O Rb O Rb O O O Rb Ga Rb Rb", "tags": "01001111001000010100011011110001001000001110110010001011111100011010110121211222221112211222122211121112112111222212111121112122211212222221211111111111111111", "positions_angstrom": [[7.958, 3.794, 7.513], [5.895, 8.177, 9.863], [5.118, 6.359, 5.213], [9.864, 5.05, 5.962], [1.926, 8.827, 9.858], [0.66, 3.268, 9.581], [3.628, 4.57, 10.594], [4.397, 9.278, 14.057], [9.252, 0.925, 7.664], [0.346, 1.408, 5.531], [4.775, 3.836, 11.517], [6.62, 9.999, 7.527], [1.799, 3.466, 8.475], [5.679, 4.941, 7.301], [5.818, 0.955, 5.354], [0.807, 3.664, 11.13], [1.825, 1.175, 6.209], [5.586, 8.873, 13.066], [1.164, 7.209, 6.42], [4.845, 2.131, 5.904], [5.746, 4.946, 5.669], [6.382, 3.536, 9.56], [6.717, 2.118, 11.737], [1.703, 10.051, 6.214], [0.571, 0.624, 11.291], [3.129, 8.122, 10.663], [8.786, 5.598, 11.66], [7.39, 4.724, 11.645], [5.318, 7.782, 7.542], [0.31, 5.913, 6.994], [3.46, 8.271, 5.868], [0.992, 2.161, 11.75], [8.858, 8.914, 8.693], [5.643, 9.071, 8.476], [9.629, 8.824, 14.154], [2.117, 8.838, 8.293], [7.311, 4.863, 5.204], [4.976, 3.59, 5.152], [1.847, 2.175, 7.497], [2.095, 8.552, 6.694], [9.606, 7.556, 9.302], [9.329, 0.859, 14.973], [7.522, 0.35, 9.965], [9.296, 1.217, 6.034], [10.02, 4.487, 11.589], [3.237, 3.737, 9.224], [4.357, 10.012, 8.794], [9.771, 6.56, 8.019], [8.814, 6.642, 10.398], [6.4, 3.652, 7.985], [5.002, 7.804, 5.942], [8.697, 2.614, 5.458], [0.498, 8.015, 10.068], [8.28, 0.032, 5.485], [9.979, 0.52, 10.123], [8.366, 0.253, 12.571], [4.292, 5.971, 10.208], [8.852, 0.051, 9.02], [7.164, 0.545, 11.565], [2.197, 4.523, 11.42], [6.719, 10.214, 5.889], [3.318, 1.574, 5.631], [5.481, 2.404, 7.414], [0.329, 0.016, 12.766], [9.462, -0.148, 13.726], [8.514, 4.124, 6.016], [1.806, 10.271, 10.646], [6.064, 8.851, 5.265], [6.374, 3.586, 11.158], [6.885, 8.559, 13.919], [1.253, 4.799, 7.726], [4.652, 7.504, 10.66], [6.408, 1.911, 22.047], [6.41, 0.279, 18.673], [7.873, 1.909, 23.439], [5.169, 3.638, 20.245], [2.285, 1.476, 18.653], [1.155, 5.412, 22.05], [1.156, 8.916, 22.046], [1.158, 1.915, 22.056], [9.131, 8.925, 21.849], [3.919, 7.165, 23.806], [5.287, 7.14, 16.094], [6.522, 9.698, 17.05], [1.509, 9.195, 19.059], [6.725, 3.657, 23.869], [3.882, 8.926, 21.85], [4.94, 9.106, 16.12], [10.173, 1.829, 17.844], [3.918, 3.663, 23.816], [5.295, 7.16, 22.34], [7.878, 5.408, 23.438], [7.017, 4.317, 16.695], [1.48, 7.164, 23.859], [9.134, 1.912, 21.857], [5.289, 0.162, 22.339], [1.12, 3.347, 18.137], [4.857, 0.19, 20.092], [8.351, 6.669, 15.817], [10.539, 0.165, 22.341], [10.44, 3.467, 20.176], [2.363, -0.141, 17.546], [3.29, 8.424, 19.793], [6.731, 7.16, 23.865], [4.015, 5.444, 19.731], [9.09, 1.889, 19.693], [7.878, 8.913, 23.436], [6.47, 3.547, 18.473], [5.128, 2.001, 18.232], [10.186, 7.192, 20.17], [2.628, 5.412, 23.436], [6.405, 8.911, 22.05], [2.626, 1.913, 23.444], [9.165, 3.664, 23.813], [9.406, 9.422, 17.73], [1.474, 0.162, 23.868], [3.859, 8.885, 17.907], [2.767, 3.85, 19.29], [10.349, 4.926, 18.039], [2.542, 6.697, 19.352], [9.165, 0.161, 23.814], [7.962, -0.083, 19.836], [5.233, 5.247, 18.176], [9.293, 5.376, 19.655], [6.722, 0.162, 23.865], [4.934, 7.225, 20.242], [3.916, 0.165, 23.812], [1.477, 3.666, 23.87], [10.543, 7.164, 22.337], [3.826, 2.091, 19.754], [9.752, 9.143, 19.635], [10.542, 3.661, 22.345], [7.852, 6.396, 18.747], [9.132, 5.414, 21.853], [9.17, 7.166, 23.806], [3.885, 5.409, 21.853], [2.627, 8.916, 23.434], [3.883, 1.917, 21.858], [5.29, 3.658, 22.344], [10.442, 0.377, 20.277], [6.406, 5.408, 22.054], [6.848, 6.269, 17.05], [1.703, 3.52, 16.335], [3.785, 0.265, 16.226], [8.337, 7.539, 14.277], [2.281, 1.584, 14.453], [5.902, 10.118, 11.992], [8.953, 6.319, 13.044], [4.167, 4.433, 15.736], [5.098, 7.552, 12.208], [0.549, 7.226, 16.955], [7.959, 3.741, 19.774], [1.05, -0.288, 16.129], [7.603, 1.812, 18.208], [9.348, 3.871, 15.419], [9.896, 0.34, 16.698], [4.08, 1.241, 10.469], [1.832, 8.182, 13.454]]}, "run_times": ["melt and quench of 2 cells with the learned potential PET-MAD, 64 runs (158 atoms): 2,617 to 5,335 s each on 4 vCPUs (AMD EPYC, Intel Xeon).", "r²SCAN relaxation, 125 runs (158 atoms): 124 to 1,173 s each on 16 vCPUs (AMD EPYC, Intel Xeon).", "HSE06 single point, 4 runs (158 atoms): 615 to 832 s each on 16 vCPUs (Intel Xeon)."]}